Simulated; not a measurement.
{"formula": "VWMn4", "space_group": "F-43m", "property": "plasma frequency and Fermi velocity", "method": {"name": "r²SCAN", "program": "The DFT code and BoltzTraP2 26.3.1", "known_error": "In our tests on 28 metals, its plasma frequencies missed the measured ones by 13% in the median and were mostly too high, most of all in the magnets Fe and FeSn, at 1.7 and 2.6 times the measured."}, "notes": ["BoltzTraP2 interpolated the bands from 1166 irreducible k-points. The sums over the Fermi surface are at 300 K, without spin–orbit coupling, averaged over magnetic domains. The plasma frequency is Drude's, unscreened. All electrons are taken to have one mean free path λ, which isn't calculated. Correlations that make electrons heavier are left out.", "These are the figures of the magnetic order that is given, and can change much with that order.", "The remaining notes are on the crystal's structure and ground state.", "r²SCAN can give a metal moments that are too large, or that the real one lacks, and can choose the wrong order."], "caution": "The crystal's structure or ground state is in some doubt; see the notes after the results.", "values": {"plasma_frequency_eV": 2.76, "rms_fermi_velocity_1e5_m_per_s": 2.0, "resistivity_times_mean_free_path_1e-16_ohm_m2": 14.1, "spin_polarisation_of_current_percent": 29}, "structure": {"cell": {"a": 6.73}, "sites": [["V", "4a", 0, 0, 0], ["W", "4c", 0.25, 0.25, 0.25], ["Mn", "16e", 0.6255, 0.6255, 0.6255]], "relaxed_in": "r²SCAN", "starting_structure": "a calculated one from the Alexandria database"}, "ground_state": {"method": "r²SCAN", "program": "dft", "energy_above_hull_meV_per_atom": 222, "magnetic_order": "ferrimagnetic", "kind_of_order_is_decided_in_this_method": false}, "notes_on_the_results": {"notes": ["The mean plasma frequency is 2.21 eV for the majority spin and 1.65 eV for the minority spin, which add in squares. In these sums the two spins have 0.57 and 0.35 states per eV and atom, with root-mean-square velocities of 2.04 and 1.93 × 10⁵ m/s. With one relaxation time, the current's spin polarisation is 29%, in favour of the majority spin.", "The remaining notes are on the crystal's structure and ground state.", "The magnetic order is undecided, since the lowest states are too close to rank with confidence.", "In its magnetic order, a distortion strains the crystal by up to 2.0% and shifts atoms by up to 0.04 Å, which is averaged out in the structure that is given."]}, "run_times": {"this_property": ["r²SCAN single point with band energies, 6 runs (6 atoms, 1,152 k-points, spin-polarised): from 22 s (bands at 171 k-points) to 35 s (bands at 583 k-points) on 16 vCPUs (AMD EPYC), summing to 2.9 min.", "BoltzTraP2, band interpolation and Boltzmann transport, 3 runs (6 atoms, 10 bands): from 6 s (171 irreducible k-points) to 14 s (1,166 irreducible k-points) on 4 vCPUs (AMD EPYC), summing to 26 s.", "Together these used 47 vCPU-minutes."]}}